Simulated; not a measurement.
{"formula": "AgZnInTe3", "space_group": "Cm", "property": "piezoelectric response", "method": {"name": "r²SCAN+rVV10, from the Berry phases and stresses of strained cells, the Born charges and the vibrations at Γ, at 0 K, with the response to a field in r²SCAN", "program": "dft", "known_error": "In our tests of r²SCAN on three crystals like wurtzite, d₃₃ was 2 to 20% from the measured one, and a soft crystal's coefficients, or those whose electrons' and atoms' parts largely cancel, can be much further off."}, "notes": ["The coefficients are the independent ones of one domain, in Voigt's notation, with x along a and y in the plane of a and b. e is for a held strain, and d for a free crystal.", "The values leave out spin–orbit coupling.", "The remaining notes are on the crystal's structure and ground state.", "r²SCAN+rVV10 puts Cu's and Ag's filled d levels too high, so such a compound's gap is typically 0.6 to 1.1 eV too narrow, and can close.", "With spin–orbit coupling a gap in r²SCAN+rVV10 is usually too narrow, so it needn't be nearer the real one than the gap without."], "caution": "Some of these results are doubtful; see the notes after them.", "structure": {"cell": {"a": 14.823, "b": 4.45, "c": 6.367, "beta": 115.52}, "sites": [["Ag", "2a", 0, 0, 0], ["Zn", "2a", 0.3389, 0, 0.3382], ["In", "2a", 0.6688, 0, 0.6552], ["Te", "2a", 0.1746, 0, 0.9364], ["Te", "2a", 0.4945, 0, 0.2489], ["Te", "2a", 0.8377, 0, 0.5656]], "relaxed_in": "r²SCAN+rVV10", "starting_structure": "a calculated one, made by putting other elements into a structure from the Materials Project or the Crystallography Open Database and relaxing it with the learned potential PET-OMat"}, "values": {"largest_longitudinal_e_C_per_m2": 0.09, "largest_longitudinal_d_pC_per_N": 1.5, "largest_shear_d_pC_per_N": 2.8, "size_of_hydrostatic_d_pC_per_N": 0.6, "largest_longitudinal_g_mV_m_per_N": 15.3, "largest_thickness_coupling_k2_percent": 0.1, "largest_shear_thickness_coupling_k2_percent": 0.2, "largest_clamped_film_e31f_C_per_m2": 0.07, "largest_harvesting_figure_GPa": 0.0, "e_C_per_m2": {"e11": 0.08, "e12": 0.01, "e13": -0.03, "e15": -0.02, "e24": -0.01, "e26": 0.01, "e31": -0.04, "e32": 0.02, "e33": -0.04, "e35": -0.03}, "d_pC_per_N": {"d11": 1.5, "d12": 0.2, "d13": -1.2, "d15": -0.7, "d24": -0.1, "d26": 0.9, "d31": -0.6, "d32": 0.7, "d33": -0.6, "d35": -1.6}, "elastic_constants_GPa": {"C11": 79.5, "C12": 29.3, "C13": 34.3, "C22": 71.0, "C23": 37.5, "C33": 68.2, "C44": 20.0, "C55": 17.3, "C66": 11.9, "C15": -2.0, "C25": -4.8, "C35": 6.7, "C46": -5.0}}, "ground_state": {"method": "r²SCAN+rVV10", "program": "dft", "energy_above_hull_meV_per_atom": 14, "magnetic_order": "none"}, "notes_on_the_results": {"notes": ["The longitudinal e is largest in size along (x, y, z) = (−0.98, 0.00, 0.20), at −0.09 C/m². Of that, +0.64 comes from the electrons with the atoms held, and −0.73 from the atoms' shifts.", "A plate's most nearly longitudinal thickness vibration has a coupling k² of up to 0.1%, with the plate's normal along (x, y, z) = (−0.98, 0.00, 0.22). Along it, the static permittivity with the cell held is 11.3, and the stiffness against stretching is 80 GPa. A shear thickness vibration's k² is up to 0.2%, with the normal along (x, y, z) = (0.90, 0.00, 0.44). Its motion is along (x, y, z) = (−0.42, 0.00, 0.91), with an e of 0.06 C/m² in size and a stiffness at zero field of 23.0 GPa. The static permittivity along that normal is 11.4.", "In a film that its substrate holds in the plane, the transverse coefficient e₃₁,f, which is the charge on its faces for a stretch in the plane, is up to 0.07 C/m² in size, with the film's normal along c, which is (x, y, z) = (−0.43, 0.00, 0.90). With that normal, e₃₁,f is −0.07 C/m² for a stretch along (x, y, z) = (0.90, 0.00, 0.43), against +0.02 for one across that. Of the −0.07, +0.54 comes from the electrons with the atoms held, and −0.61 from the atoms' shifts, to which the vibration at 172 cm⁻¹ (46% Te, 42% In and 12% Zn, by kinetic energy) gives −0.41. The harvesting figure e₃₁,f²/ε is under 0.1 GPa.", "In size, the largest longitudinal d is 1.5 pC/N, along (x, y, z) = (0.48, 0.00, 0.87). The largest voltage coefficient g of a plate with electrodes on its faces, which is d over the free crystal's permittivity, both along its normal, is 15.3 mV m/N, along (x, y, z) = (−0.99, 0.00, 0.13). The largest shear coefficient of any cut is 2.8 pC/N in size, with the field along (x, y, z) = (0.88, 0.00, 0.47), and the shear in a plane that contains the field. The hydrostatic coefficient, which is the polarisation that an equal pressure on all sides gives, is 0.6 pC/N in size.", "No total e here reaches 0.1 C/m², and two programs' values can differ by 0.02 C/m², so e and the figures that follow from it are rough."]}, "run_times": {"this_property": ["r²SCAN+rVV10 finite-difference Γ-point phonons with their ground state (6 atoms, 192 k-points): 8 s on one H100 GPU.", "r²SCAN DFPT permittivity and Born charges with their ground state (6 atoms, 192 k-points, further k-points of its own for the field's response): 6 s on one H100 GPU.", "r²SCAN+rVV10 single point with Berry-phase polarisation, 9 runs (6 atoms, 700 k-points): 39 s to 1.7 min each on 16 vCPUs, summing to 11 min.", "Together these used 2.8 vCPU-hours and 14 s of an H100."]}}